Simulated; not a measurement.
{"formula": "AgBiTeO6", "space_group": "P-31c", "property": "orbital make-up of the electronic states", "method": {"name": "r²SCAN, with Löwdin's projections of the states", "program": "our DFT code", "known_error": "In our tests on 61 crystals, our DFT code and VASP agreed within 0.05 eV on a centre and 1 point on a share nine times in ten, but another choice of orbitals often changes a share by 10 to 60% of itself, and typically moves a centre by 0.1 eV, or by 0.3 for an early metal's d and 0.7 for a metal's p."}, "notes": ["Our DFT code projects the states on free atoms' orbitals, made orthogonal by Löwdin's method, and our own script averages over energy, so counts and shares are approximate.", "A shell's centre is the mean energy of the middle 80% of its filled states, over all its element's atoms, and its marks are the means around their 10% and 90% points. Its count includes its share of the bonds, so a formally empty shell has one too.", "What a shell has below the lowest energy that is counted, as in the 2s bands of N, O and F, is left out, so its count can be short.", "Energies are from the Fermi level, and states are counted down to −12 eV, or −17 for Bi 6s and Te 5s. A shell may have gaps between its marks, so its centre is a mean and needn't be a level. Weight in a distant band can pull a mark far out, and the centre too.", "Densities of states are of both spins, and are converged to about 5%, except beside narrow peaks and in dips. Those at the Fermi level are averaged over about 0.1 eV, so beside a steep edge they take in its tail.", "The rest of the states lies in shells that aren't named, such as most elements' outer s, or in no orbital, as between the atoms. Most metals' empty p shells aren't projected on, so their neighbours' counts and shares take in part of that weight.", "These states are calculated without spin–orbit coupling, which would split Bi 6p and Te 5p.", "The remaining notes are on the crystal's structure and ground state.", "r²SCAN puts Cu's and Ag's filled d levels too high, so such a compound's gap is typically 0.8 to 1.5 eV too narrow, and can close."], "structure": {"cell": {"a": 5.424, "c": 10.039}, "sites": [["Ag", "2b", 0, 0, 0], ["Bi", "2c", "1/3", "2/3", 0.25], ["Te", "2d", "2/3", "1/3", 0.25], ["O", "12i", 0.0247, 0.3841, 0.6398]], "relaxed_in": "r²SCAN", "starting_structure": "a calculated one from the Alexandria database"}, "values": {"filled_shells": {"Ag 4d": {"electrons_per_atom": 9.8, "centre_eV": -1.26, "lower_mark_eV": -3.1, "upper_mark_eV": -0.3}, "Bi 6s": {"electrons_per_atom": 1.1, "centre_eV": -10.18, "lower_mark_eV": -11.8, "upper_mark_eV": -7.6}, "Bi 6p": {"electrons_per_atom": 1.1, "centre_eV": -5.3, "lower_mark_eV": -6.8, "upper_mark_eV": -3.4}, "Te 5s": {"electrons_per_atom": 0.8, "centre_eV": -10.59, "lower_mark_eV": -11.8, "upper_mark_eV": -8.4}, "Te 5p": {"electrons_per_atom": 1.3, "centre_eV": -6.33, "lower_mark_eV": -6.9, "upper_mark_eV": -4.6}, "O 2p": {"electrons_per_atom": 4.9, "centre_eV": -3.57, "lower_mark_eV": -6.9, "upper_mark_eV": -1.7}}, "states_at_the_fermi_level_per_eV_per_atom": null, "mean_states_per_eV_per_atom_in_ranges_from_the_fermi_level": {"−1.5 to 0 eV": 0.74, "−0.3 to 0 eV": 0.62, "0 to 0.3 eV": 0.024, "0 to 1.5 eV": 0.13}, "shares_at_the_fermi_level_percent": {"Ag 4d": 62, "O 2p": 33, "Bi 6s": 1, "the rest": 3}, "states_at_the_fermi_level_per_eV_per_atom_of_its_element": null}, "ground_state": {"method": "r²SCAN", "program": "our DFT code", "energy_above_hull_meV_per_atom": 99, "magnetic_order": "none"}, "notes_on_the_results": {"notes": ["No value is given for the states at the Fermi level, since the states vary too steeply with energy there for an average to describe them.", "Within 1.5 eV of the Fermi level the density of states, per eV and atom and averaged over about 0.1 eV, is highest (1.86) at −1.30 eV. It stays above half of that from −1.43 to −1.07 eV. Unaveraged, it is under 0.002, as in a gap or a very light band, from about −0.94 to −0.69 eV."]}, "run_times": {"this_property": ["Our DFT code, r²SCAN single point with density of states (18 atoms, 256 k-points, 1,372-point k-mesh for the density of states): 23 s on 16 vCPUs (AMD EPYC)."]}}